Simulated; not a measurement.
{"formula": "LaO(NO3)", "space_group": "Pcca", "property": "Seebeck coefficient against doping and temperature", "of": {"carriers": "electrons"}, "method": {"name": "Boltzmann equation at a constant relaxation time, on HSE06's bands with spin–orbit coupling", "program": "Our DFT code and BoltzTraP2 26.3.1", "known_error": "In our only tests with gaps over 1 eV in r²SCAN, on three oxides and TiCoSb, whose gaps reach 2.2 eV, it fell short of all 14 measured coefficients, typically by a third. Our tests had bands that were fitted to HSE06's levels at fewer k-points. Our checks add no k-points between the lines that a note describes, so a value can occasionally be off by several times what they show, above all where many bands cross near an edge, as in a supercell."}, "notes": ["Each mass is that of one parabolic band with as many electrons and the same conductivity or Seebeck coefficient.", "While one sign of carrier conducts, the coefficient depends on how the relaxation time changes with energy, and not on its length. The second set of values has scattering in proportion to the density of states, which in doped crystals missed measurements by more, nearly always falling short, and sometimes had the wrong sign.", "Doping only moves the Fermi level in the static crystal's bands, which is crude at 10²¹ per cm³. Phonon drag and polarons are left out, and whether the crystal can be so doped or so heated isn't calculated.", "The remaining notes are on the crystal's structure and ground state.", "Only estimates put some other structures of this formula higher, so one may still be lower. They rest partly on a stored DFT result in VASP's r²SCAN+rVV10, shifted by a fit to the scale of our DFT code's r²SCAN+rVV10, and partly on a structure that a learned potential relaxed, and DFT didn't.", "The gap in r²SCAN+rVV10 is typically 20 to 30% too narrow, by our tests."], "caution": "Some of these results are doubtful; see the notes after them.", "values": {"net_doping_per_cm3": [1e+18, 1e+19, 1e+20, 1e+21], "seebeck_coefficient_microvolt_per_K": {"300 K": [-769, -571, -372, -173], "600 K": [-818, -619, -421, -221], "900 K": [-843, -645, -446, -247]}, "seebeck_coefficient_with_scattering_by_density_of_states_microvolt_per_K": {"300 K": [-769, -570, -372, -171], "600 K": [-816, -617, -419, -219], "900 K": [-848, -649, -451, -252]}, "seebeck_coefficient_by_axis_microvolt_per_K": {"a": {"300 K": [-750, -552, -353, -151], "600 K": [-783, -584, -386, -182], "900 K": [-803, -605, -406, -204]}, "b": {"300 K": [-721, -522, -324, -125], "600 K": [-783, -584, -386, -190], "900 K": [-813, -615, -417, -218]}, "c": {"300 K": [-781, -583, -384, -185], "600 K": [-831, -632, -434, -234], "900 K": [-855, -656, -458, -258]}}, "conductivity_over_relaxation_time_1e18_per_ohm_m_s": {"300 K": [0.003, 0.03, 0.3, 2.8], "600 K": [0.0024, 0.024, 0.24, 2.3], "900 K": [0.002, 0.02, 0.2, 2.0]}, "conductivity_over_relaxation_time_by_axis_1e18_per_ohm_m_s": {"a": {"300 K": [0.0027, 0.027, 0.27, 2.4], "600 K": [0.0018, 0.018, 0.17, 1.6], "900 K": [0.0012, 0.012, 0.12, 1.1]}, "b": {"300 K": [0.00038, 0.0038, 0.037, 0.29], "600 K": [0.00022, 0.0022, 0.021, 0.19], "900 K": [0.00016, 0.0016, 0.016, 0.14]}, "c": {"300 K": [0.0059, 0.059, 0.59, 5.8], "600 K": [0.0053, 0.053, 0.53, 5.2], "900 K": [0.0047, 0.047, 0.47, 4.6]}}, "fermi_level_above_the_conduction_band_bottom_eV": {"300 K": [-0.18, -0.12, -0.06, 0.01], "600 K": [-0.4, -0.28, -0.16, -0.04], "900 K": [-0.64, -0.46, -0.28, -0.09]}, "conductivity_mass_in_electron_masses": {"300 K": [9.4, 9.4, 9.4, 9.9], "600 K": [12, 12, 12, 12], "900 K": [14, 14, 14, 14]}, "seebeck_mass_in_electron_masses": {"300 K": [8.5, 8.5, 8.4, 7.6], "600 K": [6.2, 6.2, 6.1, 5.8], "900 K": [5.0, 5.0, 5.0, 4.8]}, "highest_power_factor_over_relaxation_time_1e10_W_per_m_K2_s": {"300 K": 8.6, "600 K": 11, "900 K": 12}, "doping_at_that_power_factor_per_cm3": {"300 K": 9e+20, "600 K": 1e+21, "900 K": 1e+21}, "seebeck_coefficient_at_that_power_factor_microvolt_per_K": {"300 K": -180, "600 K": -221, "900 K": -247}, "gap_of_these_bands_eV": 4.61}, "structure": {"cell": {"a": 5.818, "b": 9.024, "c": 5.817}, "sites": [["La", "4c", 0, 0.1353, 0.25], ["N", "4c", 0, 0.6287, 0.25], ["O", "4c", 0, 0.4954, 0.25], ["O", "4d", 0.25, 0, 0.0107], ["O", "8f", 0.1303, 0.2965, 0.8835]], "relaxed_in": "r²SCAN+rVV10", "starting_structure": "a guess, made by putting other elements into another crystal's structure, and relaxing or resizing it with learned potentials"}, "ground_state": {"method": "r²SCAN+rVV10", "program": "our DFT code", "energy_above_hull_meV_per_atom": 0, "magnetic_order": "none"}, "notes_on_the_results": {"notes": ["The electrons are so heavy that they may hop rather than move in bands, which the calculation assumes.", "HSE06's levels were calculated at every k-point. A rough fit to them, from r²SCAN's bands, served only to choose the first of those k-points.", "The bands have a gap of 4.61 eV, against a gap of 3.34 eV in r²SCAN with spin–orbit coupling. HSE06 places f bands only roughly, so these results would be unreliable if the narrow f bands of La lay near a band edge, which this calculation doesn't tell.", "Within 0.3 eV of their bottom, the conduction bands have minima at the zone-boundary point k = (0, 0.5, 0) (one valley), at the zone-boundary point k = (0.5, 0, 0) (one valley, 0.05 eV higher), at a point near k = (0.03, 0.04, 0.4) (2 valleys, 0.25 eV higher), at the zone-boundary point k = (0.5, 0, 0.5) (one valley, 0.26 eV higher) and further off at other points. Here k is in the reciprocal axes of the conventional cell. Valleys with a barrier of under 15 meV between them count as one. Where two bands cross, the interpolation can make the crossing look like a valley.", "The sums count the calculated bands' states within 1.2 eV of the band edges, with BoltzTraP2's limit on the Fermi function's argument (fd._FD_XMAX) set to 60. For the second set, our script finds the mean squared velocity at each energy in bins of 0.005 meV, on up to eight randomly shifted k-meshes.", "BoltzTraP2 interpolated the bands from 315 k-points that symmetry leaves distinct, and misses further points near the edges by about 1 meV. The crystal's lattice planes lie up to 9.0 Å apart, so each k-point near a band edge was put on a line of 12 across the zone, at right angles to those planes. As a check, the sums were repeated with lines of half as many, and with a Fourier series that is smoother from one line to the next, each time with other random shifts. That changes the given tables of Seebeck coefficients and conductivities by 5% or less, with a coefficient's size taken as at least 86 μV/K and at most 500.", "The values without an axis are for grains of all orientations side by side. It can conduct under 5% as well along b as it does at best, so the coefficient there is of little use.", "The highest power factor is sought among the dopings of 10¹⁷ to 10²¹ per cm³ that give the coefficient the carriers' own sign, and leave the Fermi level within 0.5 eV of the gap. At 600 and 900 K it is still rising at one of those limits."]}, "run_times": {"this_property": ["Our DFT code, r²SCAN single point (24 atoms, 36 k-points): 9 s on 4 vCPUs (AMD EPYC).", "Our DFT code, r²SCAN single point (24 atoms, 150 k-points): 9 s on 16 vCPUs (AMD EPYC).", "Our DFT code, r²SCAN single point with band energies (24 atoms, 36 k-points, bands at 74 k-points): 11 s on 16 vCPUs (AMD EPYC).", "Our DFT code, r²SCAN single point with band energies (24 atoms, 36 k-points, bands at 18 k-points): 17 s on 4 vCPUs (AMD EPYC).", "Our DFT code, r²SCAN+SOC single point with band energies, 4 runs (24 atoms, 36 k-points): from 14 s (bands at 8 k-points) to 47 s (bands at 71 k-points) on 16 vCPUs, summing to 2.2 min.", "Gaussian-process model of a hybrid's correction to the bands, 4 runs: 1 to 2 s each on 4 vCPUs (Intel Xeon), summing to 6 s.", "Our DFT code, HSE06+SOC single point with band energies, 4 runs (24 atoms, 18 k-points, light settings): from 59 s (bands at 12 k-points) to 81 s (bands at 9 k-points) on 32 vCPUs (AMD EPYC), summing to 4.6 min.", "Our DFT code, HSE06+SOC single point with band energies, 7 runs (24 atoms, 18 k-points, light settings): from 2.4 min (bands at 9 k-points) to 17 min (bands at 55 k-points) on 32 vCPUs (Intel Xeon), summing to 64 min.", "BoltzTraP2, band interpolation and Boltzmann transport, 3 runs (24 atoms, 16 bands): from 31 s (315 irreducible k-points) to 40 s (166 irreducible k-points) on 4 vCPUs (Intel Xeon), summing to 1.8 min.", "BoltzTraP2, band interpolation and search for valleys (24 atoms, 16 bands, 118 irreducible k-points): 3 s on 4 vCPUs (Intel Xeon).", "Together these used 37 vCPU-hours."]}}